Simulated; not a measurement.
{"formula": "SrCoGe2O6", "space_group": "C2/c", "property": "dielectric response", "method": {"name": "r²SCAN+U (U = 2.3 eV on Co) finite displacements for the vibrations and the Born charges, by forces and Berry phases, and HSE06 perturbation theory for the electronic permittivity, at 0 K, in its magnetic order", "program": "dft", "known_error": "In our tests of this method on magnetic insulators in which HSE06 gave a value, most of them with a U, the electronic permittivity was typically 5% from the measured one (12 crystals, whose mean errors reached 10%), and the static one typically 7% (15, many measured at room temperature, whose mean errors reached 21%)."}, "notes": ["Perturbation theory here doesn't take r²SCAN with spin, so the electronic permittivity is HSE06's, on the same structure.", "The indices and the reflectance, at normal incidence, hold well below the gap and above the vibrations, and the polarisability is by Clausius and Mossotti's relation. A single permittivity is a mean over directions, and the single index and the reflectance follow from the mean electronic permittivity. The principal indices are listed lowest first, and the birefringence is their spread.", "Tensors have x along a and y in the plane of a and b, and a Born tensor is that of the atom at its site's listed position, with a row for each direction of the field. An element's sites are numbered in the structure's order.", "The listed frequencies are harmonic, at Γ and transverse, with each degenerate set given once. Stability away from Γ wasn't calculated.", "The remaining notes are on the crystal's structure and ground state.", "In our tests on oxides, the gap in r²SCAN with a U missed measured ones by 0.5 eV on average, and was about as often too wide as too narrow.", "r²SCAN+U can choose the wrong magnetic order, or give one to a crystal that really has none."], "values": {"static_permittivity": 9.54, "electronic_permittivity": 3.34, "ionic_permittivity": 6.2, "refractive_index": 1.83, "principal_refractive_indices": [1.807, 1.827, 1.845], "birefringence": 0.038, "reflectance_below_the_gap": 0.086, "electronic_polarisability_Å3_per_formula_unit": 13.2, "static_permittivity_tensor": [[11.1, 0, -0.42], [0, 8.07, 0], [-0.42, 0, 9.44]], "electronic_permittivity_tensor": [[3.34, 0, 0.07], [0, 3.34, 0], [0.07, 0, 3.33]], "born_charges_e": [{"site": "Sr", "mean": 2.52, "tensor": [[2.47, 0, 0.09], [0, 2.49, 0], [0.07, 0, 2.6]]}, {"site": "Co", "mean": 2.34, "tensor": [[2.52, 0, 0.16], [0, 2.37, 0], [0.11, 0, 2.13]]}, {"site": "Ge", "mean": 3.33, "tensor": [[3.14, -0.3, 0], [0.18, 3.28, -0.05], [0.03, 0.06, 3.56]]}, {"site": "O1", "mean": -1.88, "tensor": [[-2.26, 0.18, -0.23], [0.07, -1.67, -0.14], [-0.24, -0.04, -1.71]]}, {"site": "O2", "mean": -2.01, "tensor": [[-1.62, -0.21, 0.3], [-0.17, -1.92, 0.63], [0.28, 0.7, -2.49]]}, {"site": "O3", "mean": -1.86, "tensor": [[-1.75, 0.55, -0.19], [0.48, -2.13, 0.11], [-0.16, -0.02, -1.72]]}], "infrared_active_frequencies_cm-1": [88, 145, 146, 162, 172, 204, 224, 225, 237, 245, 269, 272, 311, 312, 360, 370, 384, 394, 430, 472, 492, 702, 743, 760, 800, 802, 828], "permittivity_that_each_adds": [1.07, 0.01, 0.04, 0.33, 0.23, 0.92, 0.03, 0.0, 0.06, 0.0, 0.39, 0.24, 0.13, 0.84, 0.33, 0.55, 0.09, 0.03, 0.09, 0.0, 0.16, 0.22, 0.09, 0.23, 0.1, 0.02, 0.0], "other_optical_frequencies_cm-1": [73, 104, 117, 122, 131, 142, 164, 179, 198, 228, 234, 256, 259, 269, 278, 305, 324, 342, 392, 400, 404, 437, 492, 532, 703, 739, 784, 790, 825, 829], "highest_polar_longitudinal_frequency_cm-1": 862}, "structure": {"cell": {"a": 10.264, "b": 9.273, "c": 5.501, "beta": 105.53}, "sites": [["Sr", "4e", 0, 0.1947, 0.25], ["Co", "4e", 0, 0.5917, 0.25], ["Ge", "8f", 0.2188, 0.0961, 0.789], ["O", "8f", 0.1071, 0.4161, 0.1325], ["O", "8f", 0.1452, 0.0201, 0.0206], ["O", "8f", 0.1444, 0.2597, 0.6896]], "relaxed_in": "r²SCAN+U (U = 2.3 eV on Co)", "starting_structure": "a calculated one from the Materials Cloud three-dimensional crystals database, as copied in the data set Massive Atomic Diversity"}, "ground_state": {"method": "r²SCAN+U", "program": "dft", "energy_above_hull_meV_per_atom": 0, "magnetic_order": "antiferromagnetic"}, "notes_on_the_results": {"notes": ["Of the 6.20 that the ions add to the mean permittivity, 1.07 comes from the vibration at 88 cm⁻¹ (kinetic energy 53% Sr, 24% O and 16% Co), 0.92 from that at 204 cm⁻¹ (45% O, 28% Ge and 22% Co) and 0.84 from that at 312 cm⁻¹ (82% O and 13% Ge). The polar vibrations' mean frequency, weighted by what each adds and taken over inverse squares, is 171 cm⁻¹.", "The lowest optical vibration's kinetic energy is 57% Sr, 31% Ge and 11% O, and the highest one's 97% O.", "The structure's symmetry forbids piezoelectricity.", "For comparison, the crystal was relaxed again and calculated wholly in PBEsol, with a U of 3.32 eV on Co. Its volume there is 0.9% smaller. That gives a mean electronic permittivity of 3.92 and a static one of 10.5, with the lowest vibration at 73 cm⁻¹. That relaxation, and any run in PBEsol with phonons or Berry phases, count in this record's times, but not in its values."]}, "run_times": {"this_property": ["r²SCAN+U finite-difference Γ-point phonons with their ground state (40 atoms, 45 k-points, spin-polarised): 2.6 h on 16 vCPUs (AMD EPYC).", "r²SCAN+U single point with Berry-phase polarisation, 31 runs (40 atoms, 72 k-points, spin-polarised): 6.1 to 15 min each on 16 vCPUs, summing to 5.2 h.", "HSE06 single point (40 atoms, 12 k-points, spin-polarised): 15 min on 16 vCPUs (Intel Xeon).", "HSE06 DFPT permittivity and Born charges with their ground state (40 atoms, 12 k-points, spin-polarised): 50 min on 32 vCPUs (AMD EPYC).", "PBEsol+U single point, 2 runs (40 atoms, 20 k-points, spin-polarised): 24 to 41 s each on 4 vCPUs (AMD EPYC).", "PBEsol+U single point (40 atoms, 84 k-points, spin-polarised): 28 s on 16 vCPUs (AMD EPYC).", "PBEsol+U search for the lowest filling of the orbitals (40 atoms, 6 k-points, spin-polarised, light settings): 99 s on 4 vCPUs (AMD EPYC).", "PBEsol+U relaxation (40 atoms, 20 k-points, spin-polarised, 6 steps): 20 s on 16 vCPUs (AMD EPYC).", "PBEsol+U single point with band energies, 3 runs (40 atoms, 84 k-points, spin-polarised): from 31 s (bands at 17 k-points) to 1.8 min (bands at 58 k-points) on 16 vCPUs, summing to 3.0 min.", "PBEsol+U DFPT Γ-point phonons, permittivity and Born charges with their ground state (40 atoms, 45 k-points, 96-point k-mesh for the field's response in a reduced basis, spin-polarised): 1.9 h on 32 vCPUs (AMD EPYC).", "Together these used 219 vCPU-hours."]}}